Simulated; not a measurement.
{"formula": "C20H32Cl9In3P4", "space_group": "P1", "property": "surface energy and band edges", "of": {"face": "(0 1 1)", "terminations": ["2 H (out of CH5Cl), with half a plane of H at 0.20 Å, half a plane of H at 0.34 Å, C (out of C2H) at 0.70 Å, CH (out of C2H) at 0.84 Å, H at 1.14 Å, half a plane of H at 1.24 Å, CH3Cl (out of CH6Cl) at 1.54 Å and P at 1.83 Å beneath it as cut", "3 H (out of CH6Cl), with half a plane of H at 0.20 Å, C (out of C2H) at 0.64 Å, CH (out of C2H) at 0.74 Å, half a plane of H at 1.04 Å, half a plane of H at 1.23 Å, CH3Cl (out of CH5Cl) at 1.44 Å and PH at 1.78 Å beneath it as cut"]}, "method": {"name": "r²SCAN+rVV10 on a slab", "program": "dft"}, "notes": ["The cut isn't flat, but goes round some atoms.", "The cut breaks no bond between nearest neighbours.", "The slab's two sides differ, so its energy and stress are their means, and any pair of numbers is in the order of the terminations.", "The slab is bare and stoichiometric. A learned potential (PET-OMat) chose its cut.", "The remaining notes are on the crystal's structure and ground state.", "The gap in r²SCAN+rVV10 is typically 20 to 30% too narrow, by our tests."], "caution": "Some of these results are doubtful; see the notes after them.", "structure": {"cell": {"a": 8.029, "b": 9.342, "c": 12.77, "alpha": 102.39, "beta": 93.37, "gamma": 93.09}, "sites": [["In", "1a", 0.0053, 0.0007, 0.003], ["In", "1a", 0.0903, 0.482, 0.5936], ["In", "1a", 0.6742, 0.3988, 0.4385], ["C", "1a", 0.1429, 0.5563, 0.8944], ["C", "1a", 0.1432, 0.0798, 0.4893], ["C", "1a", 0.1827, 0.6696, 0.1954], ["C", "1a", 0.2445, 0.7975, 0.2673], ["C", "1a", 0.2607, 0.54, 0.1924], ["C", "1a", 0.2935, 0.2166, 0.7036], ["C", "1a", 0.3234, 0.2236, 0.2418], ["C", "1a", 0.3582, 0.3481, 0.7741], ["C", "1a", 0.3729, 0.0871, 0.7035], ["C", "1a", 0.3844, 0.7954, 0.3358], ["C", "1a", 0.402, 0.536, 0.2608], ["C", "1a", 0.4318, 0.6636, 0.8003], ["C", "1a", 0.4649, 0.666, 0.3338], ["C", "1a", 0.5014, 0.3457, 0.8412], ["C", "1a", 0.5141, 0.0865, 0.7714], ["C", "1a", 0.5788, 0.2161, 0.8402], ["C", "1a", 0.5947, 0.3173, 0.1298], ["C", "1a", 0.6185, 0.8005, 0.5481], ["C", "1a", 0.8159, 0.7528, 0.3605], ["C", "1a", 0.9419, 0.1298, 0.6755], ["P", "1a", 0.1091, 0.2093, 0.6122], ["P", "1a", 0.2638, 0.5213, 0.7776], ["P", "1a", 0.4947, 0.3613, 0.2554], ["P", "1a", 0.6502, 0.6721, 0.4242], ["H", "1a", 0.0389, 0.0825, 0.4309], ["H", "1a", 0.0445, 0.469, 0.8867], ["H", "1a", 0.0734, 0.6713, 0.1416], ["H", "1a", 0.0864, 0.6606, 0.8977], ["H", "1a", 0.1497, 0.9685, 0.5022], ["H", "1a", 0.1829, 0.8984, 0.2692], ["H", "1a", 0.2226, 0.562, 0.9676], ["H", "1a", 0.2596, 0.1151, 0.4593], ["H", "1a", 0.2095, 0.4407, 0.1366], ["H", "1a", 0.2416, 0.2226, 0.1704], ["H", "1a", 0.2522, 0.2469, 0.3128], ["H", "1a", 0.3231, -0.0148, 0.6505], ["H", "1a", 0.3757, 0.1167, 0.2338], ["H", "1a", 0.3774, 0.766, 0.7935], ["H", "1a", 0.4326, 0.8963, 0.3908], ["H", "1a", 0.495, 0.6795, 0.8803], ["H", "1a", 0.5215, 0.635, 0.7396], ["H", "1a", 0.504, 0.7643, 0.5796], ["H", "1a", 0.5025, 0.3104, 0.0622], ["H", "1a", 0.5542, 0.4465, 0.8944], ["H", "1a", 0.5747, -0.0145, 0.7711], ["H", "1a", 0.6099, 0.9119, 0.5355], ["H", "1a", 0.6484, 0.2111, 0.1238], ["H", "1a", 0.6899, 0.2164, 0.8927], ["H", "1a", 0.6951, 0.3997, 0.1277], ["H", "1a", 0.725, 0.7985, 0.605], ["H", "1a", 0.7849, 0.8618, 0.3506], ["H", "1a", 0.8298, 0.6831, 0.2817], ["H", "1a", 0.8253, 0.1243, 0.6261], ["H", "1a", 0.929, 0.1993, 0.7545], ["H", "1a", 0.9328, 0.7593, 0.4098], ["H", "1a", 0.9715, 0.0202, 0.685], ["Cl", "1a", 0.0032, 0.2528, 0.992], ["Cl", "1a", 0.1088, 0.741, 0.5871], ["Cl", "1a", 0.2877, 0.9392, 0.0036], ["Cl", "1a", 0.3828, 0.4389, 0.5174], ["Cl", "1a", 0.6562, 0.1392, 0.4429], ["Cl", "1a", 0.7865, 0.4786, 0.642], ["Cl", "1a", 0.8468, 0.8507, 0.8531], ["Cl", "1a", 0.8867, 0.9811, 0.1656], ["Cl", "1a", 0.9774, 0.4028, 0.3901]], "relaxed_in": "r²SCAN+rVV10", "starting_structure": "a measured one from the Crystallography Open Database", "slab": {"atoms": 204, "thickness_A": 20.1, "surface_cell": {"a": 8.03, "b": 17.36, "gamma": 89.2}}}, "values": {"mean_surface_energy_J_per_m2": null, "ionisation_energy_eV": null, "electron_affinity_eV": null}, "ground_state": {"method": "r²SCAN+rVV10", "program": "dft", "energy_above_hull_meV_per_atom": 64, "magnetic_order": "none"}, "notes_on_the_results": {"notes": ["As cut, the slab has an electric field inside, from a polar cut or from charge that passes between its sides, and it wasn't relaxed. Another termination of this face needn't have one. Such a field tilts a slab's levels, and makes its energy depend on its thickness. So its figures are unreliable, and none is given as a value."], "on_the_method": {"known_error": "None applies, since it gives no value."}}, "run_times": {"this_property": ["The learned potential PET-OMat, first guess at the structure, which DFT may not use (68 atoms): 74 s on 4 vCPUs (AMD EPYC).", "The learned potential PET-OMat, screening and relaxations of candidate slabs, 11 runs: from 8 s (at most 128 atoms) to 19 min (at most 200 atoms, 11 faces) on 16 vCPUs, summing to 50 min.", "r²SCAN+rVV10 single point, 23 runs: from 30 s (68 atoms, 24 k-points) to 16 min (204 atoms, 30 k-points, cell with vacuum) on 16 vCPUs, summing to 89 min.", "r²SCAN+rVV10 single point with band energies, 2 runs (68 atoms, bands at 1 k-point): 18 s (8 k-points) and 29 s (12 k-points) on 16 vCPUs (Intel Xeon).", "HSE06 single point with band energies (68 atoms, 6 k-points, bands at 4 k-points): 1.7 min on 32 vCPUs (Intel Xeon).", "Together these used 38 vCPU-hours.", "These runs were for 8 cuts of its faces together."]}}